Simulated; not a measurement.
{"formula": "Na2PaSb2Se6", "space_group": "C2/m", "property": "effective masses", "method": {"name": "r²SCAN+rVV10 without spin–orbit coupling or phonons, as the bare bands' conductivity masses, averaged over each edge's carriers at 300 K", "program": "The DFT code and BoltzTraP2 26.3.1", "known_error": "We have no test on magnets or on bands as narrow as its holes', whose masses depend strongly on the functional, and whose real carriers often hop as small polarons."}, "notes": ["A carrier's mass is the harmonic mean over directions.", "The distance to the next band is the least at one k-point, among the states within 0.1 eV of the edge.", "A density-of-states mass is that of one band with both spins which would hold as many carriers.", "The moments are held in their order, which a real crystal may have lost at 300 K. Another order, even of nearly the same energy, can halve or double a heavy mass.", "Values are capped at 50 mₑ. A heavier mass is only rough, and the interpolation's noise can make it far too light.", "In reality an actinide's 5f bands are much changed by spin–orbit coupling and by correlation, which are left out, so the figures for any edge that is made of them are only a rough guide.", "Coordinates of k are in the reciprocal axes of the conventional cell.", "The remaining notes are on the crystal's structure and ground state.", "Few compounds of Pa have been made, so a missing competing phase is likelier than usual.", "A partly filled 5f shell has several states in r²SCAN, and a calculation can end in one that is up to 0.1 eV per atom above the lowest, with another gap and another ranking of the magnetic orders.", "r²SCAN puts the filled 5f levels of protactinium too high and the empty ones too low, so the real gap may be much wider than r²SCAN's.", "With spin–orbit coupling a gap in r²SCAN+rVV10 is usually too narrow, so it needn't be nearer the real one than the gap without.", "r²SCAN+rVV10 can choose the wrong magnetic order, or give one to a crystal that really has none."], "caution": "Some of these results are doubtful; see the notes after them.", "values": {"electron_mass_mₑ": 1.2, "electron_masses_by_direction_mₑ": {"along a": 0.69, "along b": 1.1, "normal to the ab plane": 7.0}, "electron_density_of_states_mass_mₑ": 2.4, "effective_density_of_conduction_states_at_300_K_per_cm3": 9.5e+19, "conduction_bottom_at": "zone-boundary point k = (0.5, 0.5, −0.5)", "distance_to_the_next_conduction_band_of_its_spin_eV": 0.19, "distance_to_the_conduction_bottom_of_the_other_spin_eV": 0.01, "hole_mass_mₑ": "over 50", "hole_masses_by_direction_mₑ": {"along a": "over 50", "along b": "over 50", "normal to the ab plane": "over 50"}, "hole_density_of_states_mass_mₑ": 20, "effective_density_of_valence_states_at_300_K_per_cm3": 2.3e+21, "valence_top_at": "zone-boundary point k = (0, 1, 0)", "distance_to_the_next_valence_band_of_its_spin_eV": 1.0, "distance_to_the_valence_top_of_the_other_spin_eV": 1.0}, "structure": {"cell": {"a": 7.174, "b": 12.437, "c": 7.304, "beta": 109.89}, "sites": [["Na", "4g", 0, 0.1682, 0], ["Pa", "2c", 0, 0, 0.5], ["Sb", "4h", 0, 0.3307, 0.5], ["Se", "4i", 0.2482, 0, 0.2668], ["Se", "8j", 0.2452, 0.168, 0.7323]], "relaxed_in": "r²SCAN+rVV10", "starting_structure": "a calculated one from the Alexandria database"}, "ground_state": {"method": "r²SCAN+rVV10", "program": "dft", "energy_above_hull_meV_per_atom": 45, "magnetic_order": "ferromagnetic", "kind_of_order_is_decided_in_this_method": false}, "notes_on_the_results": {"notes": ["Holes, whose edge lies at the zone-boundary point k = (0, 1, 0): 230 mₑ along a, 260 along b and 440 normal to the ab plane, with a harmonic mean of 290. Their density-of-states mass, that of one band with both spins which would hold as many carriers as all their valleys do, is 20.2 mₑ. At the edge's own wavevector, the next band of its spin lies 1.13 eV lower. Among the states within 0.1 eV of the edge, that vertical distance falls to about 1.00 eV. The other spin's edge lies about 1.00 eV lower.", "HSE06 puts the conduction bottom at Γ, so the electrons' masses may differ from these.", "HSE06 puts the valence top at Γ, so the holes' masses may differ from these.", "The gap of these bands, 0.73 eV, is well under HSE06's, 1.62, so their edges may be other states than the real ones, or have other shapes.", "The remaining notes are on the crystal's structure and ground state.", "The ground state's moments on protactinium are the spins alone, without the orbital moments that spin–orbit coupling brings. The real moments on protactinium, and their order, may be quite different, or they may vanish.", "The magnetic order is undecided, since the lowest states are too close to rank with confidence.", "The magnetic order is in doubt, since the runs that ranked the orders may have filled the orbitals differently."]}, "run_times": {"this_property": ["r²SCAN+rVV10 single point with band energies, 5 runs (11 atoms, 135 k-points, spin-polarised): from 47 s (bands at 320 k-points) to 1.9 min (bands at 297 k-points) on 16 vCPUs (Intel Xeon), summing to 5.9 min.", "BoltzTraP2, band interpolation and Boltzmann transport (11 atoms, 7 bands, 585 irreducible k-points): 6 s on 4 vCPUs (Intel Xeon).", "Together these used 95 vCPU-minutes."]}}